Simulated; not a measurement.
{"formula": "ZrVO4F", "space_group": "C2/m", "property": "Seebeck coefficient against doping and temperature", "of": {"carriers": "holes"}, "method": {"name": "Boltzmann equation at a constant relaxation time, on r²SCAN's bands with spin–orbit coupling", "program": "The DFT code and BoltzTraP2 26.3.1", "known_error": "In our only tests with gaps over 1 eV in r²SCAN, on three oxides and TiCoSb, whose gaps reach 2.2 eV, it fell short of all 14 measured coefficients, typically by a third."}, "notes": ["BoltzTraP2 interpolated the bands from 132 k-points that symmetry leaves distinct, and misses further points near the edges by about 1 meV.", "Each mass is that of one parabolic band with as many holes and the same conductivity or Seebeck coefficient.", "While one sign of carrier conducts, the coefficient depends on how the relaxation time changes with energy, and not on its length. The second set of values has scattering in proportion to the density of states, which in doped crystals missed measurements by more, nearly always falling short, and sometimes had the wrong sign.", "Doping only moves the Fermi level in the static crystal's bands, which is crude at 10²¹ per cm³. Phonon drag and polarons are left out, and whether the crystal can be so doped or so heated isn't calculated.", "The remaining notes are on the crystal's structure and ground state.", "In our tests on thirteen oxides of pentavalent V, the gap in r²SCAN was from 13% narrower than the measured one to 30% wider, and more often wider."], "caution": "Some of these results are doubtful; see the notes after them.", "structure": {"cell": {"a": 9.01, "b": 6.784, "c": 6.507, "beta": 108.56}, "sites": [["Zr", "4i", 0.2148, 0, 0.1036], ["V", "4i", 0.3476, 0, 0.71], ["O", "4i", 0.252, 0, 0.4448], ["O", "4i", 0.4578, 0, 0.2356], ["O", "8j", 0.2061, 0.3087, 0.1509], ["F", "4i", 0.0165, 0, 0.8296]], "relaxed_in": "r²SCAN", "starting_structure": "a calculated one from the Alexandria database"}, "values": {"net_doping_per_cm3": [1e+18, 1e+19, 1e+20, 1e+21], "seebeck_coefficient_microvolt_per_K": {"300 K": [772, 573, 375, 176], "600 K": [799, 601, 402, 199], "900 K": [812, 614, 415, 212]}, "seebeck_coefficient_with_scattering_by_density_of_states_microvolt_per_K": {"300 K": [756, 557, 360, 173], "600 K": [802, 604, 406, 205], "900 K": [822, 624, 425, 224]}, "seebeck_coefficient_by_axis_microvolt_per_K": {"best conducting": {"300 K": [786, 588, 389, 190], "600 K": [808, 610, 411, 207], "900 K": [813, 615, 416, 211]}, "second": {"300 K": [736, 537, 338, 132], "600 K": [761, 563, 364, 158], "900 K": [787, 589, 390, 188]}, "third": {"300 K": [774, 576, 379, 188], "600 K": [849, 653, 455, 261], "900 K": [999, 802, 605, 417]}}, "conductivity_over_relaxation_time_1e18_per_ohm_m_s": {"300 K": [0.0037, 0.037, 0.37, 3.5], "600 K": [0.0027, 0.027, 0.27, 2.5], "900 K": [0.0021, 0.021, 0.2, 1.9]}, "conductivity_over_relaxation_time_by_axis_1e18_per_ohm_m_s": {"best conducting": {"300 K": [0.0079, 0.079, 0.79, 7.7], "600 K": [0.0063, 0.063, 0.62, 6.0], "900 K": [0.0049, 0.049, 0.49, 4.6]}, "second": {"300 K": [0.0032, 0.032, 0.31, 2.6], "600 K": [0.0017, 0.017, 0.16, 1.4], "900 K": [0.0011, 0.011, 0.11, 0.95]}, "third": {"300 K": [0.00012, 0.0012, 0.012, 0.11], "600 K": [9.8e-05, 0.00099, 0.0098, 0.095], "900 K": [0.00013, 0.0013, 0.013, 0.14]}}, "fermi_level_below_the_valence_band_top_eV": {"300 K": [-0.18, -0.12, -0.06, 0.01], "600 K": [-0.4, -0.28, -0.17, -0.04], "900 K": [-0.64, -0.46, -0.28, -0.09]}, "conductivity_mass_in_electron_masses": {"300 K": [7.5, 7.5, 7.6, 8.1], "600 K": [11, 11, 11, 11], "900 K": [14, 14, 14, 15]}, "seebeck_mass_in_electron_masses": {"300 K": [8.6, 8.6, 8.5, 7.7], "600 K": [5.3, 5.3, 5.3, 4.7], "900 K": [3.9, 3.9, 3.9, 3.6]}, "highest_power_factor_over_relaxation_time_1e10_W_per_m_K2_s": {"300 K": 11, "600 K": 9.8, "900 K": 8.6}, "doping_at_that_power_factor_per_cm3": {"300 K": 9e+20, "600 K": 1e+21, "900 K": 1e+21}, "seebeck_coefficient_at_that_power_factor_microvolt_per_K": {"300 K": 189, "600 K": 202, "900 K": 212}, "gap_of_these_bands_eV": 3.06}, "ground_state": {"method": "r²SCAN", "program": "dft", "energy_above_hull_meV_per_atom": 0, "magnetic_order": "none"}, "notes_on_the_results": {"notes": ["The holes are so heavy that they may hop rather than move in bands, which the calculation assumes.", "The bands have a gap of 3.06 eV, against a gap of 3.06 eV without spin–orbit coupling.", "Within 0.3 eV of their top, the valence bands have maxima at Γ (one valley) and at the zone-boundary point k = (0, 0, 0.5) (one valley, 0.30 eV lower). Here k is in the reciprocal axes of the conventional cell. Valleys with a barrier of under 15 meV between them count as one.", "The values without an axis are for grains of all orientations side by side. In so low a symmetry the axes are the conductivity's principal ones, which are found anew at each doping and temperature. It can conduct under 5% as well along the third as it does at best, so the coefficient there is of little use.", "The highest power factor is sought among the dopings of 10¹⁷ to 10²¹ per cm³ that give the coefficient the carriers' own sign, and leave the Fermi level within 0.5 eV of the gap. At 900 K it is still rising at one of those limits."]}, "run_times": {"this_property": ["r²SCAN+SOC single point with band energies, 2 runs (14 atoms, 48 k-points): 17 s (bands at 59 k-points) and 21 s (bands at 113 k-points) on 16 vCPUs (AMD EPYC).", "BoltzTraP2, band interpolation and Boltzmann transport (14 atoms, 11 bands, 132 irreducible k-points): 6 s on 4 vCPUs (AMD EPYC).", "BoltzTraP2, band interpolation and search for valleys (14 atoms, 11 bands, 132 irreducible k-points): 2 s on 4 vCPUs (AMD EPYC).", "Together these used 11 vCPU-minutes."]}}